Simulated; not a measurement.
{"formula": "K2NaNiF6", "space_group": "I4/mmm", "property": "electronic permittivity and Born charges", "method": {"name": "HSE06 perturbation theory, with the ions held, on the structure from r²SCAN+U (U = 2.4 eV on Ni), in its magnetic order", "program": "dft", "known_error": "In our tests of HSE06 on 15 magnetic insulators, beside four in which it gave no value or didn't finish, the electronic permittivity was typically 6% from the measured one, and no crystal's mean error was much over 10%, except in two compounds of Eu, whose values were 20 and 51% too high."}, "notes": ["The indices and the reflectance, at normal incidence, hold well below the gap and above the vibrations, and the polarisability is by Clausius and Mossotti's relation. A single permittivity is a mean over directions, and the single index and the reflectance follow from the mean electronic permittivity. The principal indices are listed lowest first, and the birefringence is their spread.", "Tensors have x along a and y in the plane of a and b, and a Born tensor is that of the atom at its site's listed position, with a row for each direction of the field. An element's sites are numbered in the structure's order.", "The structure's stability wasn't tested in HSE06.", "The remaining notes are on the crystal's structure and ground state.", "In our tests on five chlorides and bromides, the gap in r²SCAN with a U was up to 1.5 eV too narrow. We have tested no fluoride, whose gap may be several eV too narrow.", "r²SCAN+U can choose the wrong magnetic order, or give one to a crystal that really has none.", "With a U, an order of the d orbitals can distort a crystal far more than it really does."], "caution": "Some of these results are doubtful; see the notes after them.", "structure": {"cell": {"a": 5.828, "c": 7.991}, "sites": [["K", "4d", 0, 0.5, 0.25], ["Na", "2a", 0, 0, 0], ["Ni", "2b", 0, 0, 0.5], ["F", "4e", 0, 0, 0.2771], ["F", "8h", 0.2675, 0.2675, 0]], "relaxed_in": "r²SCAN+U (U = 2.4 eV on Ni)", "starting_structure": "a calculated one from the Materials Project"}, "values": {"electronic_permittivity": 2.18, "refractive_index": 1.48, "principal_refractive_indices": [1.468, 1.468, 1.494], "birefringence": 0.026, "reflectance_below_the_gap": 0.037, "electronic_polarisability_Å3_per_formula_unit": 9.15, "electronic_permittivity_tensor": [[2.15, 0, 0], [0, 2.15, 0], [0, 0, 2.23]], "born_charges_e": [{"site": "K", "mean": 1.18, "tensor": [[1.17, 0, 0], [0, 1.17, 0], [0, 0, 1.2]]}, {"site": "Na", "mean": 1.23, "tensor": [[1.21, 0, 0], [0, 1.21, 0], [0, 0, 1.29]]}, {"site": "Ni", "mean": 2.35, "tensor": [[2.31, 0, 0], [0, 2.31, 0], [0, 0, 2.44]]}, {"site": "F1", "mean": -0.92, "tensor": [[-0.6, 0, 0], [0, -0.6, 0], [0, 0, -1.56]]}, {"site": "F2", "mean": -1.03, "tensor": [[-1.16, -0.33, 0], [-0.33, -1.16, 0], [0, 0, -0.75]]}]}, "ground_state": {"method": "r²SCAN+U", "program": "dft", "energy_above_hull_meV_per_atom": 0, "magnetic_order": "ferromagnetic", "kind_of_order_is_decided_in_this_method": false}, "notes_on_the_results": {"notes": ["Where the gap without exact exchange is narrow or closed, as it is here, HSE06's electronic permittivity can be far off.", "The remaining notes are on the crystal's structure and ground state.", "The crystal's relaxation began in space group Fm-3m with 10 atoms in the primitive cell, and didn't keep that symmetry.", "The magnetic order is undecided, since the lowest states are too close to rank with confidence.", "The gap depends on the order: in r²SCAN+U and on the same k-points, another state, with opposed spins and no net moment, has a gap that is 0.23 eV wider."]}, "run_times": {"this_property": ["HSE06 single point (10 atoms, 75 k-points, spin-polarised): 52 s on 16 vCPUs (AMD EPYC).", "HSE06 DFPT permittivity and Born charges with their ground state (10 atoms, 75 k-points, further k-points of its own for the field's response, spin-polarised): 97 s on 32 vCPUs (AMD EPYC).", "Together these used 66 vCPU-minutes."]}}